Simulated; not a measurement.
{"fragment": "IrO", "formula": "IrO", "face": "Ir(211)", "about": "Part of a network of reactions for the thermal atomic layer deposition of Ir on itself. The slab was cut from the crystal at rev-vdW-DF2's lattice (a = 3.859 Å), and is 8.5 Å thick, with its lowest 50% of atoms held. It has (111) terraces three atoms wide, between (100) steps. In rev-vdW-DF2's tests of this slab with Cl, CO and an adatom, a finer k-mesh than the energies' moved an energy of adsorption by up to 0.008 eV (0.4%), a wider cell (where the site was the same) by 0.009 eV (0.5%), and more held layers by 0.02 eV (1.2%), where the percentages are of those energies' mean size.", "method": "Plane-wave PAW DFT. rev-vdW-DF2 made the structures and vibrations, from starts that learned potentials proposed, and r²SCAN+rVV10, optB88-vdW and RPBE are single points on those structures. optB88-vdW is close kin to rev-vdW-DF2, so their agreement shows little, and RPBE has no dispersion, so it binds large fragments too weakly. A star marks what is adsorbed. Each fragment is alone in its cell on a clean face, where a film that grows is crowded and rough. Energies are electronic, with no zero-point energy unless they say so. The slab is Ir72, with its lowest 36 atoms held, in a cell of 1.09 nm² by 25 Å, with a dipole correction. Its k-mesh is 2×2 shifted for structures and 3×3 shifted for energies, which are extrapolated from a Gaussian smearing of 0.2 eV. Each energy had a search for lower electronic states. rev-vdW-DF2's also tested for a magnet, and the other methods have spin only where it found one. Free molecules and solids were relaxed in rev-vdW-DF2 too, in cells and meshes of their own, and each method has one cutoff for them and the slab. Atoms count as bonded within 1.22 times the sum of their covalent radii plus 0.1 Å, and hollows of different stacking aren't told apart. Wavenumbers are with the slab held still, so by the reduced mass the stretch of a bond to one of its atoms is too low, by up to about half where that atom is much the lighter.", "search": "The learned potential PET-MAD relaxed 40 starts, which were made by docking it at random sites. It then tried 16 changes to the lowest. Another learned potential relaxed 48 more starts. DFT relaxed 3 of the proposed structures.", "known_errors": ["Against 9 binding energies of H, O and small molecules on Ru, Rh and Ir, derived from measurements, the mean absolute error was 0.33 eV (29% of the mean size) in rev-vdW-DF2, 0.49 (43%) in r²SCAN+rVV10, 0.33 (29%) in optB88-vdW and 0.29 (25%) in RPBE. In rev-vdW-DF2, all of them were too strong. RPBE's error is mostly that of NH₃ and two alkanes, which it binds too weakly or not at all. In rev-vdW-DF2, 7 differences between them of over 0.2 eV (0.61 on average) were 25% off, and 100% had the right sign. So rev-vdW-DF2 missed our pass mark (0.2 eV and 25%, with differences under 50% off and 85% right in sign). Trends between faces are barely tested. No measured case had a halogen, a precursor or a large ligand, or was on Mo or a compound.", "In all 26 whole reactions that were checked against tabulated enthalpies (of metal halides, carbonyls and RuO₄), all four methods put the way from the gaseous precursor to the film too far uphill, by a mean 1.6 to 1.9 eV a molecule (47% to 57% of the mean size). Their spread doesn't show this error, and how it's shared among the steps is unknown.", "A random 75 early fragments were searched again, about three times as hard and from another seed. In rev-vdW-DF2 that found a state over 0.1 eV lower (3% of a mean formation energy) in 6 of them, by at most 0.8 eV. The larger ones among them had had about 50 to 65 starts on PET-MAD, where later ones have 112."], "formation_energy_eV": {"reaction": "Ir(solid) + H2O(g) → IrO* + H2(g)", "rev-vdW-DF2": 0.21, "r²SCAN+rVV10": 0.2, "optB88-vdW": 0.15, "RPBE": 0.29, "range": "0.14 eV, 66% of their mean size (0.06 eV without RPBE)", "signs": "agree"}, "in_rev-vdW-DF2": {"bonded": "Ir to 5 Ir", "bonds_to_the_slab_Å": {"Ir1–Ir(s)": [2.58, 2.58, 2.59, 2.59, 2.87]}, "own_bonds_Å": {"Ir1–O2": 1.71}, "bader_charge_e": -0.08, "bader_charges_e": {"Ir1": 0.54, "O2": -0.62}, "work_function_eV": {"clean": 5.53, "with_it": 5.86}, "d_band_centre_of_the_bonded_atoms_when_clean_eV": -2.1, "largest_move_of_a_slab_atom_Å": 0.05, "wavenumbers_cm-1": "87 97 137 164 174 909", "poses_and_their_eV_above_it_on_the_structures_mesh": [["Ir to 5 Ir", 0.0], ["Ir to 5 Ir; O to 2 Ir", 0.27], ["Ir to 5 Ir; O to 1 Ir", 0.46]], "structure_Å": "Ir1 0.00 0.00 0.82; O2 0.39 0.48 2.42; Ir(s) -0.92 1.08 -1.33; Ir(s) 1.24 -0.69 -1.33; Ir(s) 1.55 1.90 -0.68; Ir(s) -2.36 -0.73 0.03; Ir(s) -0.24 -2.46 0.03"}, "run_times": ["a search for a fragment's poses with the learned potential PET-MAD (74 atoms): 135 s on 16 vCPUs (AMD EPYC).", "relaxations with a learned potential, and not DFT (74 atoms): 7 s on one shared H100.", "rev-vdW-DF2 relaxation of a slab, 4 runs (72 to 74 atoms): 37 to 413 s each on 16 vCPUs (AMD EPYC, Intel Xeon).", "rev-vdW-DF2 single point on a slab, with a search for lower electronic states, 3 runs (72 to 74 atoms): 23 to 318 s each on 16 vCPUs (AMD EPYC).", "r²SCAN+rVV10 single point on a slab, with a search for lower electronic states, 2 runs (72 to 74 atoms): 120 to 198 s each on 16 vCPUs (AMD EPYC).", "optB88-vdW single point on a slab, with a search for lower electronic states, 2 runs (72 to 74 atoms): 48 to 54 s each on 16 vCPUs (AMD EPYC).", "RPBE single point on a slab, with a search for lower electronic states, 2 runs (72 to 74 atoms): 37 to 50 s each on 16 vCPUs (AMD EPYC).", "rev-vdW-DF2 force constants of an adsorbate by finite differences in the DFT code (74 atoms): 230 s on 16 vCPUs (AMD EPYC)."]}